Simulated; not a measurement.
{"formula": "CaLaMgNbO6", "space_group": "Cm", "property": "surface energy and band edges", "of": {"face": "(1 1 -1)", "terminations": ["O, with MgNbO2 at 0.36 Å beneath it as cut", "CaLaO2, with O at 1.59 Å beneath it as cut"]}, "method": {"name": "r²SCAN on a slab", "program": "dft"}, "notes": ["The cut breaks 12.8 La–O (2.34 to 3.13 Å), 9.6 Ca–O (2.43 to 2.86 Å), 3.2 Mg–O (2.06 Å) and 3.2 Nb–O (1.98 Å) bonds per nm², for the two new faces together.", "The slab's two sides differ, so its energy and stress are their means, and any pair of numbers is in the order of the terminations.", "The slab is bare and stoichiometric. A learned potential (PET-OMat) chose its cut.", "The remaining notes are on the crystal's structure and ground state.", "In a wide-gap oxide of Ti, V, Nb, Ta, Mo or W, the gap in r²SCAN is typically 0 to 15% below the measured edge of absorption, by our tests."], "caution": "Some of these results are doubtful; see the notes after them.", "structure": {"cell": {"a": 9.667, "b": 5.579, "c": 5.591, "beta": 125.25}, "sites": [["Ca", "2a", 0, 0, 0], ["La", "2a", 0.4983, 0, 0.4675], ["Mg", "2a", 0.7498, 0, 0.2305], ["Nb", "2a", 0.248, 0, 0.7293], ["O", "2a", 0.0082, 0, 0.5885], ["O", "2a", 0.4931, 0, 0.8812], ["O", "4b", 0.1979, 0.2443, 0.4315], ["O", "4b", 0.3032, 0.2488, 0.0255]], "relaxed_in": "r²SCAN", "starting_structure": "a calculated one from the Alexandria database", "slab": {"atoms": 50, "thickness_A": 19.7, "surface_cell": {"a": 5.58, "b": 5.59, "gamma": 90.0}}}, "values": {"mean_surface_energy_J_per_m2": null, "ionisation_energy_eV": null, "electron_affinity_eV": null}, "ground_state": {"method": "r²SCAN", "program": "dft", "energy_above_hull_meV_per_atom": 6, "magnetic_order": "none"}, "notes_on_the_results": {"notes": ["Those differ slightly, which adds to the error of any difference between the runs, and can by itself fail a check.", "As cut, the slab has an electric field inside, from a polar cut or from charge that passes between its sides, and it wasn't relaxed. Another termination of this face needn't have one. Such a field tilts a slab's levels, and makes its energy depend on its thickness. So its figures are unreliable, and none is given as a value."], "on_the_method": {"known_error": "None applies, since it gives no value."}}, "run_times": {"this_property": ["The learned potential PET-OMat, first guess at the structure, which DFT may not use (10 atoms): 13 s on 4 vCPUs (Intel Xeon).", "The learned potential PET-OMat, screening and relaxations of candidate slabs, 6 runs (at most 128 atoms): from 80 s (1 face) to 7.9 min (12 faces) on 16 vCPUs, summing to 17 min.", "r²SCAN single point, 18 runs: from 9 s (20 atoms, 72 k-points) to 6.5 min (100 atoms, 60 k-points, cell with vacuum) on 16 vCPUs, summing to 35 min.", "r²SCAN single point, 3 runs (10 atoms): from 13 s to 15 s (both of those: 108 k-points) on 4 vCPUs, summing to 42 s.", "r²SCAN single point, 2 runs (50 atoms, cell with vacuum): 78 s (16 k-points) and 7.5 min (100 k-points) on 16 vCPUs (AMD EPYC).", "r²SCAN single point with band energies, 2 runs (10 atoms, bands at 1 k-point): 6 s (48 k-points) and 9 s (60 k-points) on 4 vCPUs.", "HSE06 single point with band energies (10 atoms, 48 k-points, bands at 5 k-points): 20 s on 16 vCPUs (AMD EPYC).", "Together these used 16 vCPU-hours.", "These runs were for 8 cuts of its faces together."]}}